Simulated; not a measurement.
{"formula": "BaFeRhP2", "space_group": "I-4m2", "property": "magnetic ground state among collinear orders", "method": {"name": "r²SCAN", "program": "dft", "known_error": "On metals of V to Ni other than oxides and halides in our tests, it told rightly whether a magnet has a net moment or is an antiferromagnet in 82 of 96, made strong magnets' net moments 14% too large on average, and gave moments to 13 of 22 that have no magnetic order. Its competing phases and elements may have used any of our builds. Put on one zero, their energies agreed within 0.13 meV per atom in nine of ten, but about one magnetic run in fifty ended in another state."}, "notes": ["The moments are spins alone, and a site's is that within a sphere whose radius is about 0.4 of its atom's shortest bond.", "r²SCAN puts the magnetic metals Cr, Fe and Co too low in energy beside many of their compounds, so one that has been made can seem unstable, most of all where that element is among its competing phases.", "Plain r²SCAN's moments in the antiferromagnetic metals that we tested were about right where the measured ones are large, but 1 to 2 μB too high where those are about 2 μB or less. Plain r²SCAN also gives moments, small or large, to many metals that have no magnetic order."], "caution": "Some of these results are doubtful; see the notes after them.", "structure": {"cell": {"a": 3.991, "c": 12.327}, "sites": [["Ba", "2a", 0, 0, 0], ["Fe", "2c", 0, 0.5, 0.25], ["Rh", "2d", 0, 0.5, 0.75], ["P", "4e", 0, 0, 0.3437]], "relaxed_in": "r²SCAN", "starting_structure": "a calculated one from the Open Quantum Materials Database"}, "values": {"magnetic_order": "antiferromagnetic", "kind_of_order_is_decided_in_this_method": true, "net_moment_μB_per_formula_unit": 0.0, "site_moments_μB": {"Fe": [2.33, -2.33]}, "list_of_orders": [{"order": "the ground state's order (spins opposed in all of the Fe–Fe pairs at 3.99 Å and half at 6.78 Å)", "energy_meV_per_magnetic_atom": -239}, {"order": "spins opposed in half of the Fe–Fe pairs at 3.99 Å and half at 6.78 Å", "energy_meV_per_magnetic_atom": -137}, {"order": "parallel spins", "energy_meV_per_magnetic_atom": 0}, {"order": "spins opposed in none of the Fe–Fe pairs at 3.99 Å and all at 6.78 Å", "energy_meV_per_magnetic_atom": 12.7}]}, "ground_state": {"method": "r²SCAN", "program": "dft", "energy_above_hull_meV_per_atom": 19}, "notes_on_the_results": {"notes": ["By their coarse meshes of k-points, the list's energies can be several meV off.", "Spins are opposed in all of the Fe–Fe pairs at 3.99 Å and in none at 5.64 Å. The spins form alternating (110) layers, 2.8 Å apart.", "This is the lowest state found from 11 collinear starts. The list's distances and energies, per Fe, are from rougher runs with fewer k-points, on one structure close to the final one. With the two compared states relaxed and with the full k-points, this state lies 96 meV per Fe below the state without moments."]}}